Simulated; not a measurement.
{"formula": "Na4Sc3VSe8", "space_group": "R-3m", "property": "electric field gradients and quadrupole couplings", "method": {"name": "r²SCAN", "program": "dft", "known_error": "In our tests on 74 crystals, none a known magnet or with a U, 83 quadrupole couplings lay typically 10% from the measured ones, but small ones can be far off, and in four salts with nearly degenerate d orbitals Fe's Mössbauer splittings were mostly 1.6 to 3 times too large."}, "notes": ["The gradients are for atoms at rest. Vzz is the tensor's principal value of largest size. A coupling is the size of eQVzz/h, for the isotope's tabulated quadrupole moment Q (Stone, IAEA, INDC(NDS)-0833, 2021). A site's number counts its element's sites in the structure's order.", "The gradients are those of the magnetic state, whose order, uneven filling of the orbitals or slight distortion can give a site a gradient or an asymmetry that the structure's symmetry forbids. Where it makes a site's atoms differ, the largest is given. An NQR line leaves out the hyperfine field of that order, which would split it.", "The remaining notes are on the crystal's structure and ground state.", "r²SCAN can choose the wrong magnetic order, or give one to a crystal that really has none."], "caution": "Some of these results are doubtful; see the notes after them.", "values": {"sites": {"Na1": {"Vzz_1e21_V_per_m2": -0.21, "asymmetry": 0.05, "Vzz_axis": "along c", "isotope": "23Na", "quadrupole_coupling_size_MHz": 0.538, "highest_NQR_line_MHz": 0.269}, "Na2": {"Vzz_1e21_V_per_m2": -0.29, "asymmetry": 0.23, "Vzz_axis": "along c", "isotope": "23Na", "quadrupole_coupling_size_MHz": 0.734, "highest_NQR_line_MHz": 0.37}, "Sc": {"Vzz_1e21_V_per_m2": 0.3, "asymmetry": 0.64, "isotope": "45Sc", "quadrupole_coupling_size_MHz": 1.62, "highest_NQR_line_MHz": 0.332}, "V": {"Vzz_1e21_V_per_m2": 7.03, "asymmetry": 0.24, "isotope": "51V", "quadrupole_coupling_size_MHz": 8.84, "highest_NQR_line_MHz": 1.88}, "Se1": {"Vzz_1e21_V_per_m2": 0.149, "asymmetry": 0.96}, "Se2": {"Vzz_1e21_V_per_m2": 6.48, "asymmetry": 0.4}}}, "structure": {"cell": {"a": 7.768, "c": 20.652}, "sites": [["Na", "3a", 0, 0, 0], ["Na", "9e", 0.5, 0, 0], ["Sc", "9d", 0.5, 0, 0.5], ["V", "3b", 0, 0, 0.5], ["Se", "6c", 0, 0, 0.2403], ["Se", "18h", 0.1622, 0.8378, 0.5719]], "relaxed_in": "r²SCAN", "starting_structure": "a calculated one from the Alexandria database"}, "ground_state": {"method": "r²SCAN", "program": "dft", "energy_above_hull_meV_per_atom": 11, "magnetic_order": "antiferromagnetic"}, "notes_on_the_results": {"notes": ["Where the asymmetry is near 1, Vzz's sign and axis say little.", "The remaining notes are on the crystal's structure and ground state.", "Without a U, the gap in r²SCAN of a compound with moments on an open d shell can be several times too narrow."]}, "run_times": {"this_property": ["r²SCAN single point with electric field gradients (32 atoms, 60 k-points, spin-polarised): 2.6 min on 16 vCPUs (Intel Xeon)."]}}